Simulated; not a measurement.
{"formula": "MgSiO3", "space_group": "Pna2_1", "property": "refractive index and optical absorption", "method": {"name": "r²SCAN by independent particles, moved to HSE06's gap, without excitons, local fields, phonons or spin–orbit coupling", "program": "dft", "known_error": "In our tests on 54 crystals with direct gaps over 1.2 eV, it missed the refractive index measured below the gap by 3% on average, while Abbe numbers were about a quarter too high, and absorption near the edge was often only half the measured."}, "notes": ["The onsets share the error of HSE06's gap. In our tests on 19 crystals other than halides to which it gave over 6 eV, HSE06 missed the measured gap, mostly an edge of absorption, by 0.65 eV on average, and was usually too narrow.", "The remaining notes are on the crystal's structure and ground state.", "The gap in r²SCAN is typically 20 to 30% too narrow, by our tests."], "values": {"refractive_index_at_long_wavelengths": 1.62, "electronic_permittivity": 2.62, "refractive_index_at_589_nm": 1.63, "birefringence_at_long_wavelengths": 0.003, "birefringence_at_589_nm": 0.003, "abbe_number": 81, "onset_of_direct_absorption_at_1_per_μm_eV": 7.18, "onset_above_band_gap_eV": 0.42, "onset_of_direct_absorption_at_10_per_μm_eV": 8.2, "direct_absorption_at_589_nm_per_μm": 0, "efficiency_of_an_ideal_solar_cell_0.5_μm_thick_by_direct_absorption_percent": 0.0}, "measured": ["Measured on MgSiO3 (Pbca): electronic permittivity 2.66 (along c, 60 K, polarised infrared reflectance).", "Measured on MgSiO3 (clinoenstatite, P21/c): refractive index 1.654 (at 589 nm).", "Measured on MgSiO3 (clinoenstatite): refractive index 1.654 (at 589 nm, single listed index).", "Measured on Mg2Si2O6 (enstatite (orthorhombic), Pbca): size of the birefringence 0.009.", "Measured on MgSiO3 (enstatite, Pbca): size of the birefringence 0.01 (at 589 nm)."], "structure": {"cell": {"a": 5.199, "b": 8.83, "c": 9.158}, "sites": [["Mg", "4a", 0.2191, 0.1528, 0], ["Mg", "4a", 0.2192, 0.5085, 0.0049], ["Si", "4a", 0.0678, 0.3383, 0.2988], ["Si", "4a", 0.1288, 0.8391, 0.2037], ["O", "4a", 0.0391, 0.9904, 0.1228], ["O", "4a", 0.0596, 0.3367, 0.1226], ["O", "4a", 0.1012, 0.496, 0.3794], ["O", "4a", 0.0757, 0.2948, 0.6489], ["O", "4a", 0.1177, 0.841, 0.3807], ["O", "4a", 0.2227, 0.7121, 0.859]], "relaxed_in": "r²SCAN", "starting_structure": "a calculated one from the Alexandria database"}, "ground_state": {"method": "r²SCAN", "program": "dft", "energy_above_hull_meV_per_atom": 7, "magnetic_order": "none"}, "notes_on_the_results": {"notes": ["Every transition is moved up by 1.08 eV, which makes the least direct gap 6.76 eV, as in HSE06. That is also its band gap.", "The transition across r²SCAN's least direct gap, at Γ, is weak: its Kane energy 2|p|²/m is 0.53 eV, as a mean over polarisations (1.6 along a, 0.00 along b and 0.00 along c). The first transition at that point whose mean Kane energy is 1 eV or more lies 0.66 eV higher.", "Direct absorption that is under 1 per μm, but can still matter in a thick piece, begins at the least direct gap of 6.76 eV.", "Some polarisation reaches 1 per μm at 6.87 eV, and at 7.43 eV all of them do, a spread of 0.56 eV. By axis, it is first reached at 6.87 eV along a, 7.43 eV along b and 7.09 eV along c.", "The remaining notes are on the crystal's structure and ground state.", "The crystal lies 7 meV per atom above another structure of this formula, a measured one (COD 1548551) in space group P2_1/c."]}, "run_times": {"this_property": ["HSE06 single point with band energies (40 atoms, 18 k-points, bands at 6 k-points): 38 s on 16 vCPUs (AMD EPYC).", "r²SCAN single point with independent-particle optics (40 atoms, 54 k-points, 234 bands, k·p interpolation between the k-points): 55 s on 16 vCPUs (AMD EPYC).", "r²SCAN single point with independent-particle optics (40 atoms, 54 k-points, 1 k-point for the optics, 72 empty bands): 22 s on 16 vCPUs (AMD EPYC).", "Together these used 31 vCPU-minutes."]}}